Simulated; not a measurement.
{"material": "amorphous SiO₂/largely crystalline HfO₂ with an oxide layer of 75% Lu and 25% Ti", "family": "dipole layers between amorphous silica and largely crystalline hafnia", "design": {"dopant": "Lu", "codopant": "Ti", "share": 25}, "added_cations_1e14_per_cm2": {"Lu": 5.44, "Ti": 1.81}, "method": "Learned potentials made this structure. NEP89 quenched the two films, and PET-MAD relaxed them, and then, with every mass set to 25 u, melted the middle of the stack at 5000 K, held it at 3200 K for 4.5 ps, cooled it to 1400 K in 9 ps and then to 100 K, and relaxed it. r²SCAN at 500 eV (PAW, Γ point, dipole correction) then relaxed it for up to 12 steps, towards 0.12 eV/Å. Atoms tagged 0 stayed where the potentials put them, and those tagged 2 moved as one body. The undoped stacks' and crystalline oxides' values were calculated beforehand in the DFT code, with the same PAW files. A threshold shift is the vacuum step of a blank, which is the same stack with a layer of HfO₂, less this stack's.", "check_against_measurements": "This method missed its check: for six elements, differences between mean shifts were 0.32 V off, where 0.25 was allowed and predicting no change gives 0.44. That supports a large change's direction, and not its size. The other quantities are unchecked. No measured shift was compared for Lu. Measured with Ti alone, in other stacks: about +0.25 V for 1 nm of its oxide (Maeng et al., Applied Physics Letters 96, 082905, 2010).", "limits": "There is no silicon channel, gate metal or fixed charge, and the layer was put at the interface by hand. The potentials have no explicit long-range electrostatics. PET-MAD's energies favour large dipoles more than r²SCAN's do, so it probably exaggerates differences between layers. The slab's free faces can set its gap. The melt's height is fixed by an assumed volume for each oxide, which the added thickness mostly repeats.", "note": "This is one small glass. Its step scatters from glass to glass by 0.6 to 1.2 V, depending on the layer, so only the mean of many is a prediction. A state's shares are as the DFT code divides it among the atoms, and another division would give other shares.", "zero_of_the_shifts": "The blank only adds HfO₂ to HfO₂, which should shift nothing, yet its vacuum step lies 0.26 ± 0.05 V from that of the stack with no layer, for an unknown cause. So the zero of these shifts is unsure by about that much, and those from the blank were mostly more negative than the measured ones. This layer's mean shift is negative from the blank and positive from the stack with no layer, so the calculation doesn't show which way it moves a threshold.", "threshold_shift_of_all_cells_V": {"mean": -0.221, "standard_error": 0.071, "cells": 128, "mean_from_the_stack_with_no_layer": 0.044}, "r2SCAN": {"vacuum_step_hafnia_less_silica_eV": 0.065, "slab_gap_eV": 2.899, "highest_filled_state_shares": {"O": 0.89, "Si": 0.0, "Hf": 0.03, "Lu": 0.07, "Ti": 0.0}, "lowest_empty_state_shares": {"O": 0.23, "Si": 0.02, "Hf": 0.0, "Lu": 0.02, "Ti": 0.72}, "threshold_shift_V": -1.558, "largest_force_left_eV_per_angstrom": 3.35, "dopants": {"Lu": {"effective_coordination_number": 5.31, "oxygen_bond_angstrom": 2.202, "share_of_its_oxygens_on_Si": 0.22, "share_of_its_oxygens_on_Hf": 0.74}, "Ti": {"effective_coordination_number": 3.37, "oxygen_bond_angstrom": 1.818, "share_of_its_oxygens_on_Si": 0.25, "share_of_its_oxygens_on_Hf": 0.25}}, "Si_O_Si_bridges": 44, "oxygens_on_one_Si": 8, "O_O_bonds": 0}, "HSE06_on_that_structure": {"vacuum_step_hafnia_less_silica_eV": 0.066, "slab_gap_eV": 4.193}, "structure_from_the_learned_potentials": {"cell_angstrom": [10.5, 10.5, 29.0], "elements": "O Si Si O O Si Si O O Si O O Si O O O O O Si O O O O O O O O O Si O O Si O O O Si Si O O O Si O O O Si O O Si O O Si Si Si O Si O O O O Si O O Si Si Si O Si Si O O O O Hf Hf O Hf Hf O O O Hf Hf O O O O O O O O O O Hf O O O Hf Hf Hf O O O O O O Hf O Hf O O O O O O O O O Hf Hf Hf O O O Hf O O O Hf O O Hf Hf Hf O O Hf O O Hf O O Hf O Hf O O O Lu Ti O O O O O Lu Lu Lu Lu Ti Lu O O O O O", "tags": "100010111110100100110000101010101110111100001000010111000110101000100110121112112212122212122221121221112221121211222221211111121211212222111122111111111111111111111", "positions_angstrom": [[10.36, 0.21, 10.019], [2.773, 7.508, 6.234], [5.548, 6.995, 7.039], [3.584, 1.217, 7.98], [2.328, 1.051, 10.19], [3.217, 6.475, 8.745], [10.481, 4.191, 10.338], [3.032, 3.144, 12.363], [4.586, 10.411, 10.348], [4.149, 9.82, 11.829], [8.287, 2.455, 9.337], [2.497, 7.604, 7.834], [1.435, 3.353, 12.574], [8.548, 8.969, 6.077], [0.393, 4.509, 6.813], [4.548, 10.006, 18.013], [6.854, 7.806, 7.551], [10.115, 5.268, 9.176], [3.804, 1.126, 9.576], [2.795, 8.994, 11.572], [9.142, 8.653, 8.647], [6.147, 5.694, 6.277], [2.276, 0.732, 5.847], [8.913, 0.657, 7.614], [1.074, 4.56, 11.469], [10.33, 0.14, 5.469], [1.114, 3.846, 14.065], [8.212, 4.478, 7.52], [0.812, 1.464, 10.465], [4.796, 1.503, 5.697], [0.448, 2.805, 9.598], [2.027, 4.667, 6.767], [2.819, 6.744, 10.283], [4.993, 9.767, 15.003], [4.682, 2.397, 9.976], [0.05, 9.358, 9.067], [5.334, 3.844, 9.806], [3.743, 0.373, 13.008], [7.045, 8.039, 14.364], [1.002, 7.385, 12.377], [6.69, 4.342, 6.978], [7.545, 0.778, 5.353], [4.416, 7.71, 6.082], [2.776, 3.269, 6.357], [6.049, 9.171, 13.9], [5.593, 3.934, 8.12], [2.401, 5.958, 5.799], [9.656, 5.201, 7.629], [9.346, 6.672, 7.018], [7.792, 1.558, 11.633], [8.824, 0.057, 6.082], [4.168, 4.318, 12.476], [8.18, 0.715, 13.015], [0.789, 8.288, 9.973], [1.202, 10.078, 6.174], [2.55, 5.073, 8.255], [4.798, 6.534, 8.399], [9.177, 3.908, 11.275], [4.484, 4.752, 10.892], [6.364, 1.635, 6.11], [6.726, 3.909, 10.617], [6.475, 1.238, 7.692], [7.969, 2.952, 10.869], [3.366, 1.736, 6.464], [7.773, 1.135, 8.676], [0.888, 9.844, 7.765], [1.869, 7.802, 11.065], [8.456, 7.984, 7.342], [6.737, 3.186, 5.865], [3.598, 5.473, 13.503], [5.265, 8.826, 12.472], [1.851, 8.677, 5.581], [4.592, 3.382, 19.528], [4.575, 2.24, 23.221], [6.573, 1.841, 15.862], [1.085, 3.219, 19.509], [1.006, 8.426, 19.51], [2.824, 1.092, 23.645], [8.265, 1.965, 17.706], [9.698, 7.332, 19.692], [2.822, 10.158, 22.118], [6.327, 10.156, 22.116], [1.23, 1.837, 17.982], [4.575, 3.493, 21.639], [2.81, 7.416, 19.696], [6.327, 8.784, 23.586], [9.825, 8.783, 23.597], [8.086, 8.745, 21.634], [6.177, 4.706, 19.97], [2.823, 6.345, 23.646], [2.663, 0.616, 16.138], [4.575, 0.769, 21.83], [9.822, 4.903, 22.122], [8.074, 6.021, 21.826], [6.326, 1.092, 23.644], [10.04, 7.322, 14.573], [8.089, 8.655, 19.448], [4.574, 7.491, 23.218], [2.801, 5.962, 18.204], [1.067, 8.745, 21.634], [8.077, 3.495, 21.637], [9.825, 9.884, 19.965], [4.546, 4.493, 17.811], [0.992, 9.813, 13.957], [1.074, 0.772, 21.829], [2.821, 4.904, 22.124], [4.573, 6.018, 21.831], [9.781, 5.806, 18.351], [6.034, 2.11, 19.155], [6.326, 3.533, 23.592], [3.052, 2.087, 19.473], [8.077, 0.772, 21.826], [8.248, 9.888, 17.867], [6.45, 7.398, 19.478], [1.074, 3.494, 21.642], [2.82, 8.784, 23.586], [6.324, 6.343, 23.645], [8.077, 2.239, 23.22], [6.324, 4.905, 22.121], [6.323, 5.857, 18.14], [4.576, 8.744, 21.634], [2.673, 5.404, 16.105], [2.783, 9.865, 19.99], [2.726, 0.432, 18.24], [8.63, 1.851, 14.017], [9.915, 2.042, 19.678], [9.975, 4.641, 20.001], [8.076, 7.491, 23.217], [4.516, 7.059, 17.956], [9.82, 3.531, 23.596], [9.894, 0.746, 18.113], [2.895, 9.775, 14.728], [1.071, 7.492, 23.218], [2.76, 4.68, 19.883], [9.821, 6.339, 23.646], [9.825, 10.153, 22.12], [9.824, 1.088, 23.647], [1.072, 6.02, 21.83], [4.636, 8.54, 19.454], [6.386, 9.859, 19.964], [8.753, 4.303, 15.536], [4.429, 4.744, 15.426], [2.824, 3.534, 23.597], [1.074, 2.238, 23.224], [8.038, 4.699, 18.174], [1.031, 9.78, 18.01], [2.672, 7.91, 15.013], [7.994, 3.128, 19.513], [8.474, 2.557, 15.771], [0.894, 4.361, 17.812], [3.744, 2.91, 15.52], [0.707, 1.968, 12.021], [6.142, 5.619, 16.029], [9.057, 9.877, 12.749], [1.638, 6.262, 14.378], [5.115, 1.684, 14.377], [8.056, 6.458, 15.394], [6.471, 0.631, 17.708], [10.339, 8.672, 13.389], [1.482, 2.85, 16.06], [10.129, 1.703, 16.129], [8.215, 7.016, 17.444], [6.713, 0.162, 13.488], [5.341, 3.698, 13.44], [1.01, 6.946, 17.967]]}, "structure_after_r2SCAN": {"cell_angstrom": [10.5, 10.5, 29.0], "elements": "O Si Si O O Si Si O O Si O O Si O O O O O Si O O O O O O O O O Si O O Si O O O Si Si O O O Si O O O Si O O Si O O Si Si Si O Si O O O O Si O O Si Si Si O Si Si O O O O Hf Hf O Hf Hf O O O Hf Hf O O O O O O O O O O Hf O O O Hf Hf Hf O O O O O O Hf O Hf O O O O O O O O O Hf Hf Hf O O O Hf O O O Hf O O Hf Hf Hf O O Hf O O Hf O O Hf O Hf O O O Lu Ti O O O O O Lu Lu Lu Lu Ti Lu O O O O O", "tags": "100010111110100100110000101010101110111100001000010111000110101000100110121112112212122212122221121221112221121211222221211111121211212222111122111111111111111111111", "positions_angstrom": [[10.318, 0.206, 9.969], [2.773, 7.508, 6.234], [5.548, 6.995, 7.039], [3.584, 1.217, 7.98], [2.305, 0.795, 10.125], [3.217, 6.475, 8.745], [10.516, 4.064, 10.143], [3.051, 2.988, 12.14], [4.429, 9.983, 9.945], [4.156, 9.461, 11.46], [8.377, 2.463, 9.249], [2.497, 7.604, 7.834], [1.47, 3.308, 12.27], [8.548, 8.969, 6.077], [0.393, 4.509, 6.813], [4.522, 9.847, 17.276], [6.854, 7.806, 7.551], [10.115, 5.268, 9.176], [3.773, 0.906, 9.511], [2.69, 8.743, 11.799], [9.142, 8.653, 8.647], [6.147, 5.694, 6.277], [2.276, 0.732, 5.847], [8.913, 0.657, 7.614], [1.204, 4.475, 11.15], [10.33, 0.14, 5.469], [1.034, 3.903, 13.674], [8.212, 4.478, 7.52], [0.846, 1.4, 10.314], [4.796, 1.503, 5.697], [0.574, 2.717, 9.384], [2.027, 4.667, 6.767], [2.85, 6.696, 10.288], [4.951, 9.278, 14.42], [4.658, 2.138, 9.979], [0.05, 9.358, 9.067], [5.408, 3.542, 9.761], [3.867, 0.179, 12.472], [7.188, 7.7, 13.689], [0.782, 7.068, 12.159], [6.69, 4.342, 6.978], [7.545, 0.778, 5.353], [4.416, 7.71, 6.082], [2.776, 3.269, 6.357], [6.016, 8.712, 13.339], [5.593, 3.934, 8.12], [2.401, 5.958, 5.799], [9.656, 5.201, 7.629], [9.346, 6.672, 7.018], [7.416, 0.583, 10.262], [8.824, 0.057, 6.082], [4.159, 4.198, 12.199], [7.907, 0.109, 12.012], [0.855, 8.293, 9.909], [1.202, 10.078, 6.174], [2.55, 5.073, 8.255], [4.798, 6.534, 8.399], [9.259, 3.72, 11.086], [4.542, 4.626, 10.653], [6.364, 1.635, 6.11], [6.676, 3.306, 10.81], [6.475, 1.238, 7.692], [8.086, 2.609, 10.879], [3.366, 1.736, 6.464], [7.773, 1.135, 8.676], [0.888, 9.844, 7.765], [1.777, 7.636, 11.024], [8.456, 7.984, 7.342], [6.737, 3.186, 5.865], [3.54, 5.36, 13.16], [5.206, 8.333, 11.946], [1.851, 8.677, 5.581], [4.563, 3.109, 18.808], [4.534, 2.003, 22.472], [6.682, 1.323, 14.932], [0.996, 2.941, 18.779], [0.986, 8.207, 18.775], [2.783, 0.855, 22.896], [8.373, 1.724, 16.795], [9.681, 7.12, 19.015], [2.781, 9.921, 21.369], [6.286, 9.919, 21.367], [1.072, 1.55, 17.17], [4.533, 3.256, 20.89], [2.769, 7.227, 19.057], [6.286, 8.546, 22.837], [9.784, 8.545, 22.848], [8.044, 8.508, 20.885], [6.195, 4.436, 19.235], [2.781, 6.107, 22.897], [2.737, 0.347, 15.29], [4.534, 0.532, 21.081], [9.781, 4.665, 21.373], [8.033, 5.784, 21.077], [6.284, 0.854, 22.895], [9.945, 6.907, 14.352], [8.035, 8.395, 18.747], [4.533, 7.254, 22.469], [2.825, 5.779, 17.624], [1.025, 8.508, 20.885], [8.036, 3.258, 20.888], [9.791, 9.656, 19.2], [4.549, 4.348, 17.212], [0.664, 9.387, 13.72], [1.032, 0.535, 21.08], [2.78, 4.667, 21.375], [4.532, 5.781, 21.082], [9.754, 5.604, 17.698], [6.013, 1.905, 18.28], [6.285, 3.296, 22.843], [2.974, 1.89, 18.591], [8.036, 0.535, 21.077], [8.215, 9.623, 17.128], [6.39, 7.194, 18.887], [1.032, 3.256, 20.893], [2.779, 8.547, 22.837], [6.283, 6.106, 22.896], [8.036, 2.002, 22.47], [6.283, 4.668, 21.372], [6.302, 5.694, 17.54], [4.534, 8.506, 20.885], [2.565, 5.04, 15.67], [2.734, 9.686, 19.208], [2.684, 0.201, 17.411], [8.12, 1.793, 12.292], [9.843, 1.764, 18.969], [9.895, 4.382, 19.281], [8.035, 7.254, 22.468], [4.513, 6.887, 17.314], [9.779, 3.294, 22.847], [9.831, 0.415, 17.462], [2.786, 9.359, 14.042], [1.03, 7.255, 22.47], [2.709, 4.413, 19.173], [9.78, 6.102, 22.897], [9.784, 9.916, 21.37], [9.783, 0.851, 22.898], [1.031, 5.782, 21.081], [4.606, 8.392, 18.734], [6.351, 9.666, 19.193], [8.506, 3.907, 14.529], [4.385, 4.508, 15.029], [2.783, 3.296, 22.848], [1.032, 2.001, 22.475], [8.033, 4.488, 17.299], [1.001, 9.523, 17.228], [2.663, 7.641, 14.792], [7.966, 2.9, 18.674], [8.432, 2.173, 14.69], [0.658, 4.067, 17.111], [3.715, 2.65, 15.205], [0.723, 1.914, 11.856], [6.046, 5.494, 15.455], [8.93, 9.404, 12.088], [1.525, 6.075, 14.136], [4.85, 1.398, 13.933], [7.977, 6.018, 14.802], [6.484, 0.362, 16.894], [10.039, 8.253, 13.129], [1.434, 2.736, 15.442], [10.116, 1.606, 14.837], [8.113, 6.823, 16.843], [6.578, -0.337, 12.786], [5.285, 3.539, 13.168], [0.995, 6.679, 17.294]]}, "run_times": ["melt and quench of 2 cells with the learned potential PET-MAD, 64 runs (165 atoms): 2,186 to 5,502 s each on 4 vCPUs (AMD EPYC, Intel Xeon).", "r²SCAN relaxation, 128 runs (165 atoms): 105 to 862 s each on 16 vCPUs (AMD EPYC, Intel Xeon).", "HSE06 single point, 4 runs (165 atoms): 472 to 562 s each on 16 vCPUs (AMD EPYC)."]}